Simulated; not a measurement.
{"formula": "MoTe2", "space_group": "P-6m2", "property": "point defect", "of": {"defect": "Mo on Te's site", "site": ["Te", "2g", 0, 0, 0.2406]}, "method": {"name": "HSE06 supercell at one k-point, with the atoms held where r²SCAN+rVV10 left them after a search in PBEsol, and corrected for its size", "program": "VASP 6.6.1, with our DFT code for the band gap and the permittivities, and pydefect 0.10.1 for the correction", "known_error": "This sort of defect wasn't checked systematically, but donors' levels deeper than 0.1 eV were 0.3 eV from measured ones on average, and anion vacancies' 0.5 eV."}, "notes": ["Charges from +2 to −2 were calculated, in a supercell of 81 atoms whose images lie 10.6 Å apart. There, at one mean-value k-point, away from Γ, VASP relaxed 17 defect structures with PBEsol, and then, with r²SCAN+rVV10, the best at each charge that the defect held. A relaxation stops, often at its first step in the second functional, once it is predicted to gain under 4 meV more in the first or 8 meV in the second, and that gain is counted. One that runs out of steps may have up to 50 meV left. The size correction (after Kumagai and Oba) uses a static permittivity of 7.2 to 19.6 by axis. Of three sites it is on the one that is lowest at a charge of 0, by 0.01 and 0.07 eV in PBEsol. Its other charges were started only there, and on another site its levels may differ.", "Each charge's spin was chosen in PBEsol, at a k-point that splits degenerate levels, so a higher one may be the true one. An electron that might trap itself beside it wasn't sought. Only the nearest neighbours are listed, so longer bonds may be left out.", "The remaining notes are on the crystal's structure and ground state.", "Without spin–orbit coupling, a narrow gap in r²SCAN+rVV10 of a compound of Sb, Te, Hg or Tl can be too wide as well as too narrow."], "caution": "Some of these results are doubtful; see the notes after them.", "values": {"host_band_gap_eV": 1.28, "stable_charges": [2, 1, 0, -1], "further_charges_may_be_stable": true, "transition_levels": [{"charges": "+2/+1", "above_valence_band_eV": 0.15, "below_conduction_band_eV": 1.12}, {"charges": "+1/0", "above_valence_band_eV": 0.21, "below_conduction_band_eV": 1.07}, {"charges": "0/-1", "above_valence_band_eV": 0.75, "below_conduction_band_eV": 0.53}]}, "structure": {"cell": {"a": 3.54, "c": 22.015}, "sites": [["Mo", "1a", 0, 0, 0], ["Mo", "2h", "1/3", "2/3", 0.3222], ["Te", "2g", 0, 0, 0.2406], ["Te", "2g", 0, 0, 0.4037], ["Te", "2h", "1/3", "2/3", 0.0815]], "relaxed_in": "r²SCAN+rVV10", "starting_structure": "a calculated one from the Alexandria database"}, "ground_state": {"method": "r²SCAN+rVV10", "program": "our DFT code", "energy_above_hull_meV_per_atom": 11, "magnetic_order": "none"}, "notes_on_the_results": {"notes": ["VASP then ran HSE06 on five of the defect's structures and on the perfect cell, with the atoms held. Those are the states that were stable in r²SCAN or might become so, and the hybrid hasn't tested any other charge. The valence-band top is the perfect cell's highest level, moved by r²SCAN's step from its k-point to the true top, and the gap of 1.3 eV is HSE06's by our DFT code. These values leave out spin–orbit coupling, which narrows the ground state's gap by 0.02 eV.", "As the Fermi level rises through the gap, the defect's charge seems to go from +2 to +1, then 0, then −1. (+2/+1) lies 0.15 eV above the valence-band top and 1.12 eV below the conduction-band bottom. (+1/0) lies 0.21 eV above the valence-band top and 1.07 eV below the conduction-band bottom. (0/−1) lies 0.75 eV above the valence-band top and 0.53 eV below the conduction-band bottom.", "Counting from the valence-band top, the study from r²SCAN+rVV10's energies, in the same gap, has (+2/0) at 0.38 eV; (0/−1) at 0.79 eV.", "At a charge of 0, with two unpaired electrons and 43% of the atoms' spin on one Mo, it has 3 Mo at 2.50 to 2.86 Å and 3 Te at 3.02 Å, where Te had 3 Mo at 2.72 Å, and lies 0.8 Å off the site. At a charge of −1, with one unpaired electron and 40% of the atoms' spin on one Mo, it has 3 Mo at 2.43 to 2.87 Å and 3 Te at 2.95 Å, where Te had 3 Mo at 2.72 Å, and lies 0.9 Å off the site. At a charge of +1, with one unpaired electron and 34% of the atoms' spin on one Mo, it has 3 Mo at 2.51 to 2.57 Å, where Te had 3 Mo at 2.72 Å. At a charge of +2, it has 3 Mo at 2.48 Å, where Te had 3 Mo at 2.72 Å.", "Where Mo has a partly filled d or f shell, its levels are less sure, since its structures and spins are r²SCAN's, and a hybrid too can misplace such a shell. That near the valence-band top, and at so high a charge, (+2/+1) may not lie in the gap at all, given the error of the correction for the cell's size.", "The study in r²SCAN has these doubts, which the hybrid hasn't tested. A separate search, for the crystal's doping limits, found this defect lower, with a formation energy at the valence-band top of 3.19 eV at a charge of +2, though perhaps on another site. So a stable charge or a level may be missing or wrong here.", "The charge +1 is stable by only 0.03 eV, which is within this method's error, so it may not be stable at all.", "The remaining notes are on the crystal's structure and ground state.", "The crystal lies 11 meV per atom above another structure of this formula, a measured one (COD 9009147) in space group P6_3/mmc."]}, "run_times": {"this_property": ["Our DFT code, r²SCAN single point, 2 runs (9 atoms): 6 s (49 k-points) and 12 s (242 k-points) on 4 vCPUs (AMD EPYC).", "Our DFT code, r²SCAN single point with band energies, 3 runs (9 atoms): from 11 s (128 k-points, bands at 4 k-points) to 22 s (162 k-points, bands at 75 k-points) on 4 vCPUs (AMD EPYC), summing to 47 s.", "Our DFT code, HSE06 single point with band energies (9 atoms, 128 k-points, bands at 3 k-points): 1.9 min on 16 vCPUs (AMD EPYC).", "Our DFT code, HSE06 single point (9 atoms, 128 k-points): 57 s on 16 vCPUs (AMD EPYC).", "Our DFT code, r²SCAN DFPT Γ-point phonons, permittivity and Born charges with their ground state (9 atoms, 162 k-points, further k-points of its own for the field's response): 67 s on 16 vCPUs (AMD EPYC).", "pydefect, finite-size charge corrections, 21 runs: 2 to 6 s each on 4 vCPUs, summing to 79 s.", "Its runs, timed or not, include those on the perfect crystal, and the semilocal search for the defect's structures."]}}